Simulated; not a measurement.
{"formula": "C11H11FN2OS", "space_group": "P-1", "property": "band gap", "method": {"name": "HSE06, without phonons or spin–orbit coupling, but for the values that name the coupling", "program": "dft", "known_error": "In our tests on crystals of molecules or rare-gas atoms, HSE06's gap was 2 to 4.6 eV narrower than our G₀W₀'s and 3.8 narrower than one measured band gap, though 0.3 above one edge of absorption."}, "notes": ["Coordinates of k are in the reciprocal axes of the conventional cell."], "values": {"band_gap_eV": 4.13, "gap_type": "indirect", "valence_top_at": "Γ", "conduction_bottom_at": "zone-boundary point k = (0, 0.5, −0.5)", "least_direct_gap_eV": 4.18, "least_direct_gap_at": "zone-boundary point k = (0, 0.5, −0.5)", "band_gap_with_spin_orbit_eV": 4.13}, "structure": {"cell": {"a": 6.263, "b": 8.791, "c": 10.723, "alpha": 112.39, "beta": 93.57, "gamma": 101.83}, "sites": [["C", "2i", 0.0335, 0.2167, 0.2963], ["C", "2i", 0.025, 0.207, 0.5194], ["C", "2i", 0.024, 0.9662, 0.8029], ["C", "2i", 0.0699, 0.7502, 0.3506], ["C", "2i", 0.0888, 0.7988, 0.032], ["C", "2i", 0.1374, 0.9665, 0.1264], ["C", "2i", 0.1241, 0.2993, 0.9901], ["C", "2i", 0.2371, 0.0692, 0.8286], ["C", "2i", 0.2544, 0.683, 0.5674], ["C", "2i", 0.2892, 0.2373, 0.9227], ["C", "2i", 0.3135, 0.7614, 0.3738], ["H", "2i", 0.0212, 0.3795, 0.7166], ["H", "2i", 0.0189, 0.7043, 0.7512], ["H", "2i", 0.0361, 0.8356, 0.3051], ["H", "2i", 0.2114, 0.7451, 0.9747], ["H", "2i", 0.2114, 0.2621, 0.3297], ["H", "2i", 0.3028, 0.047, 0.1454], ["H", "2i", 0.3638, 0.0187, 0.7736], ["H", "2i", 0.3741, 0.7026, 0.2784], ["H", "2i", 0.408, 0.8941, 0.4235], ["H", "2i", 0.4533, 0.3197, 0.9432], ["H", "2i", 0.4814, 0.6174, 0.4478], ["O", "2i", 0.1861, 0.1486, 0.5009], ["N", "2i", 0.0749, 0.7557, 0.5826], ["N", "2i", 0.352, 0.6725, 0.4593], ["S", "2i", 0.3491, 0.6135, 0.6818], ["F", "2i", 0.1736, 0.4631, 0.0816]], "relaxed_in": "r²SCAN+rVV10", "starting_structure": "a measured one from the Crystallography Open Database"}, "ground_state": {"method": "r²SCAN+rVV10", "program": "dft", "energy_above_hull_meV_per_atom": 218, "band_gap_eV": 3.23, "magnetic_order": "none"}, "notes_on_the_results": {"notes": ["Spin–orbit coupling doesn't change the gap in r²SCAN on this structure, and so is taken not to change HSE06's.", "The remaining notes are on the crystal's structure and ground state.", "Its volume ends 8% smaller than in the measured structure from which it began. The calculation leaves out thermal and zero-point expansion."]}, "run_times": {"this_property": ["HSE06 single point with band energies (54 atoms, 12 k-points, bands at 6 k-points): 43 s on 16 vCPUs (Intel Xeon).", "r²SCAN single point, 2 runs (54 atoms): 10 s (24 k-points) and 18 s (72 k-points) on 16 vCPUs.", "r²SCAN single point with band energies, 2 runs (54 atoms, 24 k-points): 9 s (bands at 30 k-points) and 14 s (bands at 91 k-points) on 16 vCPUs (AMD EPYC).", "r²SCAN+SOC single point with band energies (54 atoms, 24 k-points, with a search for the band edges over many further k-points): 44 s on 16 vCPUs (Intel Xeon).", "Together these used 37 vCPU-minutes.", "Of these, the runs added for a study of the band edges with spin–orbit coupling (methods run: r²SCAN, r²SCAN+SOC) used 25 vCPU-minutes.", "A calculation may also rest on runs that weren't added for it."]}}